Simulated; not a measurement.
{"material": "amorphous Si₆₁Ba₂₆La₁₃ oxynitride with 13% N", "nominal_atomic_percent": {"Ba": 10.11, "La": 5.05, "N": 7.95, "O": 53.18, "Si": 23.71}, "how_its_cells_were_made": "The learned potential PET-MAD-S 1.6 cooled 6 melts of about 100 atoms (starting temperature 4000 to 4400 K) at 88 to 97 K/ps, with its pressure corrected to DFT's, to 45% of their starting temperature, and then to 300 K in a few ps. VASP, in r²SCAN+rVV10 without spin, then relaxed each glass's atoms and volume at 0 K. Springs kept the hot anions from pairing. So fast a quench leaves more disorder than a real glass has, and the composition may really crystallise or unmix.", "cell": "Number 6 of 6. One cell's values scatter about the glass's.", "atoms_in_the_cell": {"Ba": 11, "La": 5, "N": 9, "O": 55, "Si": 25}, "structure": {"method": "A learned potential's quench, last relaxed in r²SCAN+rVV10 by our DFT code.", "cubic_cell_side_angstrom": 11.711, "positions_angstrom": {"Ba": [[3.04, 3.58, 9.94], [9.42, 3.74, 4.06], [6.89, 1.98, 9.79], [1.79, 10.33, 2.89], [11.09, 7.98, 0.12], [7.14, 6.23, 6.34], [8.18, 0.21, 5.54], [2.52, 5.12, 5.14], [5.37, 8.47, 10.73], [3.65, 0.59, 6.53], [0.64, 6.66, 8.73]], "La": [[10.59, 3.5, 10.78], [5.95, 0.55, 1.95], [11.37, 0.14, 11.63], [7.77, 6.5, 1.92], [0.17, 10.36, 6.66]], "N": [[7.16, 5.16, 3.71], [9.47, 7.34, 5.09], [10.47, 0.66, 7.19], [9.56, 5.15, 9.21], [2.56, 2.48, 5.05], [1.02, 11.03, 9.54], [6.96, 6.37, 9.51], [3.31, 1.0, 9.3], [6.92, 9.85, 1.19]], "O": [[8.05, 0.46, 0.34], [9.78, 10.33, 8.69], [6.21, 8.2, 3.32], [4.76, 9.18, 7.72], [0.99, 3.65, 1.05], [0.63, 5.51, 11.16], [4.47, 8.24, 5.28], [3.07, 5.32, 0.62], [3.57, 8.62, 2.82], [7.91, 1.93, 2.46], [10.28, 1.91, 1.1], [4.76, 3.64, 4.25], [2.57, 9.88, 6.28], [4.35, 6.19, 9.25], [0.99, 6.2, 2.04], [8.91, 6.46, 11.5], [8.74, 4.0, 6.66], [3.43, 10.33, 10.73], [0.07, 7.96, 6.49], [8.62, 8.81, 3.0], [7.3, 9.35, 8.06], [1.64, 8.38, 10.15], [5.47, 6.74, 0.88], [0.96, 0.27, 4.96], [1.1, 10.0, 0.35], [4.46, 1.03, 3.67], [0.47, 2.48, 3.34], [10.8, 5.56, 6.82], [4.69, 5.7, 6.57], [6.84, 10.82, 3.66], [4.55, 6.19, 3.64], [5.67, 3.92, 8.7], [5.51, 11.06, 9.26], [5.96, 11.22, 6.57], [2.92, 7.45, 7.32], [10.25, 10.04, 4.81], [2.97, 2.84, 2.41], [0.08, 6.07, 4.53], [5.25, 4.63, 11.06], [11.64, 2.64, 5.76], [1.23, 1.5, 7.77], [9.74, 10.16, 0.54], [8.34, 3.09, 11.69], [0.88, 1.98, 10.3], [7.98, 0.44, 8.14], [9.86, 1.13, 9.9], [7.85, 9.93, 10.47], [10.12, 5.73, 2.41], [5.26, 4.35, 1.88], [9.21, 7.88, 9.33], [11.14, 8.14, 3.04], [5.03, 0.67, 11.46], [1.39, 0.92, 1.42], [2.45, 5.01, 7.87], [10.93, 3.29, 8.16]], "Si": [[8.67, 1.9, 1.03], [8.19, 10.48, 0.28], [4.25, 11.68, 10.22], [4.74, 5.34, 0.73], [11.45, 2.0, 7.26], [4.63, 7.85, 3.69], [9.52, 0.31, 8.54], [10.88, 6.82, 5.79], [11.38, 6.5, 3.0], [5.74, 5.25, 9.56], [3.7, 6.04, 7.75], [7.11, 9.5, 2.82], [9.84, 8.65, 4.1], [5.56, 4.83, 3.44], [5.96, 10.31, 7.86], [1.45, 5.21, 0.8], [1.81, 9.91, 10.56], [9.85, 4.5, 7.69], [8.55, 9.36, 9.12], [3.71, 2.44, 3.83], [1.44, 2.39, 2.01], [3.65, 8.74, 6.6], [8.58, 6.36, 9.91], [1.03, 1.88, 4.78], [1.61, 0.88, 9.29]]}}, "density": {"method": "The volume that VASP's r²SCAN+rVV10 gave after the learned potential's quench.", "known_error": "It was 4% from the measured density (root mean square) in 45 oxide glasses and dense films.", "g_per_cm3": 4.05}, "thermal_conductivity": {"method": "Calculated by the harmonic theory of Allen and Feldman, in r²SCAN+rVV10 without spin, by our plane-wave PAW DFT code. That relaxed the cell's atoms again at its volume, to 0.003 eV/Å, and found its force constants by perturbation theory, at 500 eV and Γ. They were interpolated to 4×4×4 wavevectors, with the long-ranged forces of the Born charges. A mode's diffusivity sums its couplings to the others by the heat flux, and we gave that sum's delta function a Gaussian's standard deviation of 1.2 meV, which is four spacings of the lower half of the modes. The modes have Bose–Einstein statistics, and the structure is frozen at every temperature. Anharmonicity, the long free paths of sound waves, any electrons' heat and a film's interfaces are left out.", "known_error": "It usually reads low, and it failed its check on films. For about 55 bulk oxide glasses at room temperature, it gave a median 0.8 of the measured value, and 0.65 to 1.1 for eight in ten. About a quarter of those were measured as diffusivities, which we multiplied by our own heat capacities. For 19 oxide and nitride films the median was 0.8 too, but that range was 0.5 to 1.6, and it predicted the changes between one laboratory's films no better than assuming none. In–Zn and In–Ga–Zn oxides read 0.45 to 0.75, and no oxide of Hf or Zr could be checked. Other temperatures are nearly unchecked, and the cold values can be much lower still, as Si₃N₄'s was at 100 K.", "cautions": ["Some of these results are doubtful; see the notes after them."], "at_300_k_w_per_m_k": 0.555, "along_x_y_and_z_at_300_k_w_per_m_k": [0.566, 0.534, 0.565], "by_temperature_w_per_m_k": {"100 K": 0.301, "150 K": 0.397, "200 K": 0.466, "250 K": 0.516, "300 K": 0.555, "400 K": 0.608, "500 K": 0.642, "600 K": 0.664}, "notes_on_the_results": {"cautions": ["In this cell, some interpolated modes away from Γ are imaginary, and are left out."]}}, "dielectric_response": {"method": "Perturbation theory in r²SCAN+rVV10 by our DFT code, on a shifted 2×2×2 mesh, with the ions' part from the harmonic modes at Γ. One soft mode can dominate that part in a cell.", "known_error": "These weren't themselves checked against measurements. In 356 oxide cells both constants were a median 2% above those of a method in VASP, whose static constant erred by about 25% against measured oxides. That one was 1.6 to 1.8 times too high for five of nine films with much La or Zr, and only 0.4 to 0.6 of the four highest measured constants, those of Nb₂O₅, SrTa₂O₆, LaLuO₃ and a bismuth borate.", "electronic_dielectric_constant": 3.01, "static_dielectric_constant": 11.0, "mean_born_charges_e": {"Ba": 2.67, "La": 3.84, "N": -2.27, "O": -1.93, "Si": 3.11}}, "run_times": ["r²SCAN+rVV10 relaxation, perturbation theory with a field and Allen–Feldman sums in our DFT code (105 atoms): 700 s on 16 vCPUs (Intel Xeon)."]}